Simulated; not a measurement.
{"formula": "K3Ag2PbCl9", "space_group": "P-3m1", "property": "Bader charges", "method": {"name": "r²SCAN+rVV10, with Bader's analysis of the density", "program": "our DFT code", "known_error": "In our tests on over 100 crystals, our DFT code's and VASP's mean charges of an element differed by 0.01 e in the median, and by about 0.3 e at most, in perchlorates, where our DFT code's match a calculation with all the electrons."}, "notes": ["A Bader charge is not an oxidation state: in a salt it's usually smaller, and in an alloy it also counts how the atoms share the space.", "Our own script averages the atoms' charges, and gives any maximum of the density on a bond between two like atoms of a non-metal or metalloid to those atoms.", "Electrons between the atoms, as in an electride, count as an atom's unless the density has a maximum there.", "The values leave out spin–orbit coupling."], "caution": "The crystal's structure or ground state is in some doubt; see the notes after the results.", "values": {"mean_charges_e": {"K": 0.91, "Ag": 0.78, "Pb": 1.45, "Cl": -0.64}, "mean_basin_volumes_Å3": {"K": 24.6, "Ag": 16.0, "Pb": 19.5, "Cl": 32.4}}, "structure": {"cell": {"a": 7.287, "c": 9.132}, "sites": [["K", "1a", 0, 0, 0], ["K", "2d", "1/3", "2/3", 0.2814], ["Ag", "2d", "1/3", "2/3", 0.8409], ["Pb", "1b", 0, 0, 0.5], ["Cl", "3e", 0.5, 0, 0], ["Cl", "6i", 0.1692, 0.8308, 0.6746]], "relaxed_in": "r²SCAN+rVV10", "starting_structure": "a calculated one from the Alexandria database"}, "ground_state": {"method": "r²SCAN+rVV10", "program": "our DFT code", "energy_above_hull_meV_per_atom": 58, "magnetic_order": "none"}, "notes_on_the_results": {"notes": ["The remaining notes are on the crystal's structure and ground state.", "The ground state's Fermi level lies about 1.0 eV below a gap of about 2.5 eV, with 2 holes between them for every 15 atoms.", "In our runs, under 1% of the halogen-rich crystals that began from a measured structure were metals without moments. So the real crystal may distort, split its valences or take moments, and have a gap, though HSE06 seldom opened one in such a metal's own structure."]}, "run_times": {"this_property": ["Our DFT code, r²SCAN+rVV10 single point with Bader charges (15 atoms, 288 k-points): 24 s on 16 vCPUs (Intel Xeon)."]}}